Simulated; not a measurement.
{"series": "Loss of Cp from ZnCpZ as a radical, in the gas", "what_changes": "the ligand Z, which stays", "about": "These values are gathered from the members' own records, and the series may have further members that aren't given here. A pair of members is compared in the methods that have both. The methods disagree on it if two put it in opposite orders, each by more than any stated margin, and it's otherwise too close to tell if one is within that margin. Signs are counted likewise. A percentage is null where the mean size is within the margin. Agreement between methods doesn't show that they're right.", "quantities": [{"quantity": "the reaction's enthalpy at 298 K, in kJ/mol", "methods_and_checks": ["Single points, in Gaussian bases, on PBE0-D3(BJ) structures, with shared vibrational and spin–orbit terms. CCSD(T) is in a triple-zeta basis, with MP2's correction to quadruple zeta. A member may never have been made. The check that follows covers only the members that are marked as within it. On 36 measured main-group bond enthalpies (nearly all to H, halogens or alkyls, and none of them to Ga or In), ωB97M-V is off by a mean of 10 kJ/mol (3.1%), and passes the marks that were set beforehand."], "members": [{"member": "ZnCp2 (Z = Cp)", "ωB97M-V": 247.3, "PBE0-D3(BJ)": 241.8, "r²SCAN-D4": 234.9, "ωB97M(2)": 253.9, "CCSD(T)": 264.4}, {"member": "ZnCpMe (Z = Me)", "note": "ωB97M-V's reaction energy is 31 kJ/mol below CCSD(T)'s 349 (both electronic), so the main value is unsure.", "ωB97M-V": 303.6, "PBE0-D3(BJ)": 291.4, "r²SCAN-D4": 286.5, "ωB97M(2)": 318.5, "CCSD(T)": 334.5}, {"member": "ZnCpCl (Z = Cl)", "note": "ωB97M-V's reaction energy is 35 kJ/mol below CCSD(T)'s 331 (both electronic), so the main value is unsure.", "ωB97M-V": 285.0, "PBE0-D3(BJ)": 273.1, "r²SCAN-D4": 266.8, "ωB97M(2)": 298.3, "CCSD(T)": 320.2}], "agreement": {"margin": 4.0, "all methods": {"on_each_member's_sign": {"agree": 3, "disagree": 0}, "on_each_pair's_order": {"agree": 3, "disagree": 0}}, "PBE0-D3(BJ) against ωB97M-V": {"on_each_member's_sign": {"agree": 3, "disagree": 0}, "on_each_pair's_order": {"agree": 3, "disagree": 0}, "mean_difference": -9.87, "mean_absolute_difference_as_percent_of_the_mean_size": 3.5, "mean_absolute_difference_in_changes_between_members_as_percent_of_their_mean_size": 11.9}, "r²SCAN-D4 against ωB97M-V": {"on_each_member's_sign": {"agree": 3, "disagree": 0}, "on_each_pair's_order": {"agree": 3, "disagree": 0}, "mean_difference": -15.9, "mean_absolute_difference_as_percent_of_the_mean_size": 5.7, "mean_absolute_difference_in_changes_between_members_as_percent_of_their_mean_size": 10.3}, "ωB97M(2) against ωB97M-V": {"on_each_member's_sign": {"agree": 3, "disagree": 0}, "on_each_pair's_order": {"agree": 3, "disagree": 0}, "mean_difference": 11.6, "mean_absolute_difference_as_percent_of_the_mean_size": 4.2, "mean_absolute_difference_in_changes_between_members_as_percent_of_their_mean_size": 14.7}, "CCSD(T) against ωB97M-V": {"on_each_member's_sign": {"agree": 3, "disagree": 0}, "on_each_pair's_order": {"agree": 3, "disagree": 0}, "mean_difference": 27.7, "mean_absolute_difference_as_percent_of_the_mean_size": 10.0, "mean_absolute_difference_in_changes_between_members_as_percent_of_their_mean_size": 32.1}}}]}